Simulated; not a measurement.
{"material": "amorphous SiO₂/largely crystalline HfO₂ with an oxide layer of 50% Cs and 50% Nb", "family": "dipole layers between amorphous silica and largely crystalline hafnia", "design": {"dopant": "Cs", "codopant": "Nb", "share": 50}, "added_cations_1e14_per_cm2": {"Cs": 3.63, "Nb": 3.63}, "method": "Learned potentials made this structure. NEP89 quenched the two films, and PET-MAD relaxed them, and then, with every mass set to 25 u, melted the middle of the stack at 5000 K, held it at 3200 K for 4.5 ps, cooled it to 1400 K in 9 ps and then to 100 K, and relaxed it. r²SCAN in our DFT code at 500 eV (PAW, Γ point, dipole correction) then relaxed it for up to 12 steps, towards 0.12 eV/Å. Atoms tagged 0 stayed where the potentials put them, and those tagged 2 moved as one body. The undoped stacks' and crystalline oxides' values were calculated beforehand in our DFT code, with the same PAW files. A threshold shift is the vacuum step of a blank, which is the same stack with a layer of HfO₂, less this stack's.", "check_against_measurements": {"summary": "This method missed its check against measured shifts twice. At first, against the stack with no layer, only three of La, Al, Y, Mg and Sc had the right sign, where four were asked. The blank was brought in after that, and Ti, Ta, Sr and three lanthanides were tried, the last with Y standing in for them in the melt. Differences between layers were then 0.32 V off (root mean square), where 0.25 was allowed and predicting no change gives 0.44. Against the blank, ten of the 11 shifts were too negative, and two of the three measured as positive weren't reproduced. The most negative shift was about twice the largest reported for it, and for the four new elements with negative measured shifts, differences were no better than predicting none. So the check supports a large change's direction, and not its size. Most measured doses are unknown, and two values are inferred from abstracts. The other elements, and the gap, thickness and energy, are unchecked.", "properties": {"threshold shift": {"bar": "missed, with differences between layers 0.32 V off, where 0.25 was allowed and predicting no change gives 0.44, and two of three measured positive shifts not reproduced", "least_change_taken_as_resolved": "0.75 V"}}}, "limits": "There is no silicon channel, gate metal or fixed charge, and the layer was put at the interface by hand. The potentials have no explicit long-range electrostatics. PET-MAD's energies favour large dipoles more than r²SCAN's do, so it probably exaggerates differences between layers. The slab's free faces can set its gap. The melt's height is fixed by an assumed volume for each oxide, which the added thickness mostly repeats.", "zero_of_the_shifts": "The blank only adds HfO₂ to HfO₂, which should shift nothing, yet its vacuum step lies 0.26 ± 0.05 V from that of the stack with no layer, for an unknown cause. So the zero of these shifts is unsure by about that much, and those from the blank were mostly more negative than the measured ones.", "cells": 126, "threshold_shift_V": {"mean": -1.12, "standard_error": 0.103}, "added_thickness_angstrom": {"mean": 3.677, "standard_error": 0.03}, "slab_gap_r2SCAN_plus_HSE06_opening_eV": {"mean": 4.12, "standard_error": 0.065}, "energy_per_cation_from_crystalline_oxide_eV": {"mean": -1.26, "standard_error": 0.034}, "single_cells_shifts_V": [-1.23, -2.01, -1.57, -2.07, -2.73, -0.21, -0.8, -2.25, -1.06, -4.29, -1.78, -1.24, -2.34, 0.51, -0.95, -0.76, -2.03, -1.66, -1.12, -0.9, -1.17, -1.63, -0.64, -0.84, -1.25, -1.05, -2.0, -2.27, -2.68, -1.05, 0.33, -1.36, -0.78, -2.93, 0.21, -2.32, 0.47, -0.61, 0.61, -2.88, 0.69, 0.57, -0.87, -0.16, -0.92, 0.24, 1.28, -1.62, -0.78, -2.03, -1.63, -1.6, -2.41, -0.73, 0.66, 0.3, -0.39, -0.89, 1.13, -2.85, 1.46, -0.15, -0.27, -0.71, -1.5, -1.41, -2.07, -2.45, -0.62, 0.14, -1.52, -0.9, -0.4, -3.51, -0.87, -2.4, -1.83, -0.48, -1.64, 0.2, -2.45, -1.55, -2.88, -0.6, -2.97, -1.48, -0.17, -2.71, -1.29, -1.58, -1.23, -0.19, -1.03, -3.01, -0.46, -1.21, -1.73, -1.49, -2.5, -2.26, -1.44, 0.14, -3.09, 0.23, -1.74, -0.23, 0.5, 0.9, -0.73, 0.59, -1.77, -0.49, -2.28, -1.38, -2.12, -0.37, -0.65, -1.07, 1.92, -0.51, -1.72, -0.04, 1.13, -1.57, -1.98, -3.31], "report": "Means over 126 cells, each ± its standard error. Learned potentials melted, quenched and relaxed them, and r²SCAN relaxed their middles further.\nLeft out: 1 because the gap was under 0.2 eV; 1 because an atom of the melt reached an outer face.\nThreshold shift from the blank: −1.12 ± 0.10 V. Single cells scatter by 1.16 V, with quartiles of −1.94, −1.14 and −0.39 V.\nThat is a dipole of −0.41 ± 0.04 D for each added cation, counted positive where the hafnia's side is positive.\nFrom the stack with no layer, the shift would be −0.86 ± 0.10 V. The check against measurements didn't settle which zero is better.\nFormal ionic charges on the same atoms, with no electronic screening, would give −0.90 ± 0.38 V from the blank.\nIn 4 of the cells, HSE06 at fixed atoms moves the shift by −0.04 ± 0.01 V. That isn't included.\nNo measured shift was compared for Cs.\nNo measured shift was compared for Nb.\nCs: effective coordination number 6.2, with Cs–O bonds of 3.13 Å. Of its oxygens, 47% also bind Si and 42% Hf. Its depths have a standard deviation of 1.6 Å.\nNb: effective coordination number 4.5, with Nb–O bonds of 1.92 Å. Of its oxygens, 16% also bind Si and 64% Hf. Its depths have a standard deviation of 1.7 Å.\nAgainst the stack with no layer, Si–O–Si bridges change by +2.0 ± 0.2 a cell, and oxygens on just one Si by −3.6 ± 0.3. Against the blank, whose HfO₂ itself opens about two bridges, they change by +4.0 ± 0.2 and −7.7 ± 0.3.\nThickness added to the stack with no layer: +3.68 ± 0.03 Å. The melt was held 3.55 Å taller, by an assumed 48.9 Å³ for each added cation with its oxygen, so this thickness mostly repeats an input.\nGap of the whole slab: 4.12 ± 0.07 eV, against 5.09 in the blank. It is r²SCAN's mean of 3.02 eV, plus the 1.10 eV that HSE06 adds in 4 of the cells.\nIn r²SCAN the highest filled state lies 94% on O, with 29% in the two unmelted outer layers. In r²SCAN the lowest empty state lies 53% on Nb, 37% on O, 5% on Si, with 9% in the two unmelted outer layers. A state's shares are as our DFT code divides it among the atoms, and another division would give other shares.\nEnergy to take in a cation from Cs₂O (space group 166, relaxed in r²SCAN in VASP) and Nb₂O₅ (space group 15, relaxed in r²SCAN in VASP): −1.26 ± 0.03 eV. It includes what the fast quench leaves in the glass.\nr²SCAN's root mean square force on the melted atoms was 0.31 eV/Å before it relaxed them. The largest force left in a cell has a median of 0.10 eV/Å, and is at most 2.10.", "run_times": ["melt and quench of 2 cells with the learned potential PET-MAD, 64 runs (164 atoms): 2,175 to 7,073 s each on 4 vCPUs (AMD EPYC, Intel Xeon).", "r²SCAN relaxation in our DFT code, 127 runs (164 atoms): 113 to 1,420 s each on 16 vCPUs (AMD EPYC, Intel Xeon).", "HSE06 single point in our DFT code, 4 runs (164 atoms): 481 to 994 s each on 16 vCPUs (AMD EPYC, Intel Xeon)."]}